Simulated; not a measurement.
{"material": "rutile TiO₂, as a (101) film at +3% biaxial strain", "wanted": "its permittivity, soft modes and gap, as a capacitor's dielectric", "series": ["rutile TiO₂, as a (hkl) film at +3% biaxial strain: the film's plane changes", "rutile TiO₂, as a (101) film under biaxial strain: the strain changes"], "method": "Plane-wave PAW DFT in VASP 6.6.1 (a patched build, r10), at 0 K and without spin, in a neutral periodic cell, Ti₈O₁₆. It has a cutoff of 600 eV, mostly the GW potentials, a correction for Pulay stress, and 16 k-points, moved a quarter of a step off Γ. The learned potential PET-MAD searched for distortions from 33 shaken starts, and PBEsol relaxed its lowest 3 minima and went on from the lowest. Each functional relaxed the atoms and the lattice itself, and went on downhill wherever a vibration at Γ was unstable, alone or with a strain, whose stiffness was taken from the learned potential. So only distortions with this cell's period were tried. The film is a bulk cell with no surfaces, which can stretch and shear out of its plane. Its strain is counted from the stress-free cell's lattice in the same functional, made tetragonal at its own volume, and is positive in tension. Force constants are by central differences: along all 69 directions in PBEsol, and along the soft and polar ones (11 in r²SCAN+rVV10 and 13 in the LDA) in the others, with PBEsol's between the rest. Optical permittivities and Born charges are by perturbation theory, which VASP doesn't have for meta-GGAs. So each permittivity that is labelled r²SCAN+rVV10 has that functional's structure and forces, but PBEsol's optical part and Born charges on that structure. For fields of 1 MV/cm, the atoms are relaxed at fixed strain under the field's forces on their zero-field Born charges, with the symmetry that the field leaves. Gaps are on a finer mesh through Γ. A hybrid's is for the r²SCAN+rVV10 structure, as PBEsol's gap there plus the hybrid's change from it on a coarse mesh. The dielectric-dependent hybrid is PBE0 with its share of exact exchange set to 1 over PBEsol's mean optical permittivity there.", "definitions": "Permittivities are relative and at fixed strain, for one domain with classical ions at 0 K, and have no part from moving walls, hopping defects or carriers. a, b and c are the conventional axes of the ideal rutile structure, as this cell deforms them. Where it shears them, values along a, b and c are along the three perpendicular directions that lie nearest to them. A mean is a third of the trace. A numerical range is for every force constant being 0.1 eV/Å² stiffer or softer, and a permittivity is given as over a value where a direction that carries a dipole is too flat to resolve. The permittivity between two fields is the change in electric displacement over the change in field, each applied to the relaxed cell. An axis's soft mode is the lowest transverse vibration that gives at least a tenth of the ions' permittivity along it, or else the one that gives most. Where several give about a tenth, a slight change in the forces can change which that is. Even with no strain, a film's plane can split equal vibrations, and so their share. A negative frequency is an imaginary one. A polar distortion is one that allows a polarisation which the ions on their ideal sites wouldn't, and may be only a dopant's off-centring. Shifts are from the nearest ideal sites, less the anions' mean shift. Their polarisation has no part from the electrons, and includes that of the atoms that move around a dopant or vacancy, which isn't ferroelectricity. Space groups hold within 0.012 Å, and coordinations are Hoppe's effective ones. A cell's framework is the bonds of the cations on Ti's sites, up to 1.3 times each one's mean length. The cell counts as its phase while it keeps most of the ideal framework's bonds, gains few others, and keeps roughly its shape, so it may be tilted, distorted, or rebuilt around a dopant.", "known_errors": ["Against measurements, where the first method is judged by marks that were set beforehand. In these checks alone, a cell with any polar distortion counts as having a 1/ε of 0, since none of the measured crystals is ferroelectric.", "1/ε of rutile, anatase, SnO₂ and GeO₂ at room temperature, in r²SCAN+rVV10, PBEsol and the LDA: 7 values are off by a mean 27%, 31% and 21%, or with signs −23%, −31% and −19% (mark 20%). That misses.", "1/ε of rutile, titanates and BaZrO₃ under 50 K, in r²SCAN+rVV10, PBEsol and the LDA: 6 values are off by a mean 32%, 49% and 31%, or with signs −27%, −49% and −2.7% (mark 20%). That misses.", "1/ε between undoped oxides or their axes, in r²SCAN+rVV10, PBEsol and the LDA: 20 changes are off by 23%, 24% and 26% of their mean size (mark 50%); the sign is right in 20, 20 and 20 of 20 (mark 80%). That passes. Scored again afterwards, with each polar cell's own permittivity: 20 changes are off by 24%, 26% and 26% of their mean size; the sign is right in 20, 19 and 20 of 20.", "Anatase's soft mode under strain, with no measurement on strained rutile, in r²SCAN+rVV10, PBEsol and the LDA: 3 changes are off by 113%, 121% and 62% of their mean size (mark 50%); the sign is right in 3, 3 and 3 of 3 (mark 100%). That misses.", "SrTiO₃'s permittivity between ±1 MV/cm at room temperature, from a fit that is probably extrapolated, and which of two directions in rutile a field lowers more, in r²SCAN+rVV10, PBEsol and the LDA: 1 value is off by 39%, 54% and 17%, or with signs 39%, 54% and 17% (mark 30%); the sign is right in 1, 1 and 1 of 1 (mark 100%). That misses.", "Undoped oxides' soft modes at room temperature, in r²SCAN+rVV10, PBEsol and the LDA: 11 values are off by a mean 17%, 27% and 15%, or with signs −14%, −27% and −9% (mark 15%). That misses.", "Lattice constants from rutile to RuO₂, IrO₂ and SnO₂, in r²SCAN+rVV10, PBEsol and the LDA: 6 changes are off by 10%, 17% and 16% of their mean size (mark 20%); the sign is right in 6, 6 and 6 of 6 (mark 100%). That passes.", "Undoped oxides' lattice constants at room temperature, in r²SCAN+rVV10, PBEsol and the LDA: 12 values are off by a mean 0.2%, 0.3% and 1.2%, or with signs −0.2%, −0.3% and −1.2% (mark 0.5%). That passes.", "Undoped oxides' optical permittivity, which for the first method is PBEsol's on its structure, in r²SCAN+rVV10, PBEsol and the LDA: 7 values are off by a mean 15%, 16% and 15%, or with signs 15%, 16% and 15% (mark 10%). That misses.", "Undoped oxides' gaps, mostly optical ones, in HSE06, the dielectric-dependent hybrid, r²SCAN+rVV10, PBEsol and the LDA: 18 values are off by a mean 8%, 6%, 29%, 42% and 40%, or with signs −2.6%, 3.0%, −29%, −42% and −40% (mark 10%); 11 changes are off by 38%, 20%, 38%, 48% and 43% of their mean size (mark 50%); the sign is right in 10, 11, 10, 9 and 10 of 11 (mark 80%). That passes.", "Undoped rutile TiO₂ is much too soft here. Its permittivity in r²SCAN+rVV10 is about 270 along a and 440 along c, against a measured 90 and 167 at room temperature, and 115 and 251 at 4 K (Samara and Peercy). So it probably turns polar too readily with strain or dopants. In PBEsol even the stress-free crystal distorts, by its vibration at (½, ½, ¼), which the real one doesn't.", "A ferroelectric cell's permittivity is that of one frozen domain. So a dopant or strain that makes it more polar can lower it here, and yet raise it at room temperature, by bringing the Curie point nearer. No such permittivity has a check against measurements.", "A finer k-mesh moved a soft mode's force constant by up to 0.1 eV/Å² in rutile, anatase and SrTiO₃, which is about 3% of a permittivity of 100, and 30% of one of 1,000. Equivalent axes can differ by as much. Four cases were repeated whole on finer meshes, which moved their gaps by under 1%.", "In the first 63 repeats in Quantum ESPRESSO, with other potentials, PBEsol's 1/ε differed by a median 3%. Soft crystals differed more: KTaO₃'s permittivity was about 330 here and 2,500 there, and BaO's 109 and 75.", "The learned potential slightly favours polar forms. Of the first 135 cells that were searched again from another seed, two ended lower, by 1 and 4 meV per formula unit. "], "doubts": ["Some of these results are doubtful; see the notes after them."], "static_permittivity_normal_to_the_film": {"r²SCAN+rVV10": 178, "PBEsol": 194, "LDA": 254}, "static_permittivity_along_a_b_c": {"r²SCAN+rVV10": [144, 141, 299], "PBEsol": [127, 123, 318], "LDA": [196, 174, 496]}, "mean_static_permittivity": {"r²SCAN+rVV10": 195, "PBEsol": 189, "LDA": 289}, "principal_static_permittivities": {"r²SCAN+rVV10": [108, 141, 335], "PBEsol": [100.0, 123, 345], "LDA": [119, 174, 570]}, "optical_permittivity_along_a_b_c": {"PBEsol on the r²SCAN+rVV10 structure": [6.67, 6.75, 8.55], "PBEsol": [6.53, 6.59, 8.44], "LDA": [6.85, 6.94, 8.74]}, "normal to the film": {"static_permittivity's_numerical_range": {"r²SCAN+rVV10": [168, 191], "PBEsol": [181, 212], "LDA": [232, 292]}, "permittivity_between_fields_of_±1_MV_per_cm": {"r²SCAN+rVV10": 198, "PBEsol": 420, "LDA": 346}, "polarisation_gained_in_each_field_uC_per_cm2": {"r²SCAN+rVV10": [17.78, 17.12], "PBEsol": [37.29, 36.89], "LDA": [30.65, 30.39]}, "energy_stored_in_each_field_J_per_cm3": {"r²SCAN+rVV10": [9.43, 8.94], "PBEsol": [19.99, 20.4], "LDA": [10.42, 10.48]}}, "soft_mode_along_a_b_c_per_cm": {"r²SCAN+rVV10": [96, 85, 96], "PBEsol": [96, 87, 96], "LDA": [82, 85, 82]}, "its_share_of_the_ions'_permittivity": {"r²SCAN+rVV10": [0.62, 0.18, 0.51], "PBEsol": [0.56, 0.14, 0.56], "LDA": [0.63, 0.28, 0.79]}, "the_cell's_lowest_and_highest_optical_vibration_per_cm": {"PBEsol": [33, 767]}, "gap_eV": {"r²SCAN+rVV10": 2.32, "PBEsol": 2.01, "LDA": 1.92, "HSE06": 3.5, "dielectric-dependent hybrid": 3.2}, "dielectric-dependent_hybrid's_share_of_exact_exchange": 0.137, "space_group": {"r²SCAN+rVV10": "P1, barely polar", "PBEsol": "P1, barely polar", "LDA": "P1, barely polar"}, "a_b_c_A": {"r²SCAN+rVV10": [4.669, 4.721, 2.935], "PBEsol": [4.682, 4.731, 2.923], "LDA": [4.629, 4.688, 2.902]}, "angles_deg": {"r²SCAN+rVV10": [90.0, 92.3, 90.0], "PBEsol": [90.0, 92.3, 90.0], "LDA": [90.0, 92.5, 90.0]}, "volume_per_formula_unit_A3": {"r²SCAN+rVV10": 32.32, "PBEsol": 32.35, "LDA": 31.45}, "mean_polar_shift_of_Ti_along_a_b_c_A": {"r²SCAN+rVV10": [-0.002, 0.001, 0.001], "PBEsol": [-0.002, 0.001, 0.001], "LDA": [-0.001, 0.001, 0.0]}, "polarisation_of_the_ions'_shifts_by_formal_charges_uC_per_cm2": {"r²SCAN+rVV10": 0.4, "PBEsol": 0.5, "LDA": 0.4}, "as_a_film": {"normal_along_a_b_c": [0.54, 0.0, 0.84], "mean_stress_in_the_plane_GPa": {"r²SCAN+rVV10": 9.0, "PBEsol": 8.0, "LDA": 9.7}, "energy_over_the_stress-free_cell_meV_per_formula_unit": {"r²SCAN+rVV10": 59.2, "PBEsol": 51.8, "LDA": 61.3}}, "what_explains_them_in_r²SCAN+rVV10": {"by_element": {"Ti": {"mean_bond_A": 1.957, "shortest_bond_A": 1.867, "coordination": 5.6, "largest_shift_A": 0.15, "mean_PBEsol_born_charge_along_a_b_c_e": [5.59, 5.69, 7.49]}, "O": {"largest_shift_A": 0.04, "mean_PBEsol_born_charge_along_a_b_c_e": [-2.8, -2.84, -3.75]}}, "framework's_bonds": {"ideal": 48, "lost": 0, "new": 0}, "valence_edge": {"over_the_mean_potential_at_the_oxygen_cores_eV": 122.68, "elements'_shares": {"O": 0.95, "Ti": 0.05}}, "conduction_edge": {"over_the_mean_potential_at_the_oxygen_cores_eV": 125.0, "elements'_shares": {"Ti": 0.96}}}, "changes": {"from": "rutile TiO₂, as a (101) film at 0% biaxial strain", "1000 over the static permittivity normal to the film": {"r²SCAN+rVV10": 3.0, "PBEsol": 3.8, "LDA": 0.5, "methods_agree_on_the_sign": "yes"}, "1000 over the mean static permittivity": {"r²SCAN+rVV10": 2.0, "PBEsol": 3.2, "LDA": -0.6, "methods_agree_on_the_sign": "no"}, "the permittivity between fields of ±1 MV/cm normal to the film": {"r²SCAN+rVV10": -75.0, "PBEsol": 54.0, "LDA": 108.0, "methods_agree_on_the_sign": "no"}, "the gap, in eV": {"r²SCAN+rVV10": 0.11, "PBEsol": 0.14, "LDA": 0.08, "HSE06": 0.1, "dielectric-dependent hybrid": 0.2, "methods_agree_on_the_sign": "yes"}}, "r²SCAN+rVV10_structure": {"cell_A": [[4.668, 4.721, -0.105], [4.668, -4.721, -0.105], [-4.561, 0.0, -5.764]], "fractional_positions": {"Ti": "0.3921 0.8857 0.7499; 0.1190 0.6453 0.2498; 0.8571 0.3634 0.7491; 0.2396 0.2680 0.5012; 0.6312 0.1045 0.2509; 0.0205 0.0051 0.9993; 0.7603 0.7327 0.4998; 0.4791 0.4935 0.9996", "O": "0.3740 0.1829 0.7532; 0.3746 0.5670 0.7468; 0.0563 0.7486 0.5018; 0.4419 0.7521 0.4968; 0.1265 0.3155 0.2460; 0.1229 0.9318 0.2517; 0.1940 0.5009 0.9986; 0.8768 0.0690 0.7485; 0.8753 0.6832 0.7536; 0.5581 0.2487 0.5029; 0.9424 0.2499 0.4967; 0.6248 0.4341 0.2534; 0.3079 0.9988 0.0030; 0.6909 0.0009 0.9965; 0.6252 0.8178 0.2472; 0.8094 0.5004 0.0040"}}, "notes_on_the_results": {"doubts": ["In the LDA a field of 1 MV/cm seems to switch the cell to another polarisation or form, which may even lie slightly lower, so the permittivity between the fields includes that jump, and may not be reversible.", "In PBEsol a field of 1 MV/cm polarises it over 50% more than its static permittivity would, so it's probably driven into or near another form, and may not come back."]}, "run_times": ["a search with the learned potential PET-MAD, 2 runs (24 atoms): 63 to 86 s each on 16 vCPUs (AMD EPYC, Intel Xeon).", "PBEsol relaxation in VASP, 8 runs (24 atoms): 203 to 755 s each on 16 vCPUs (AMD EPYC, Intel Xeon).", "PBEsol forces on displaced atoms in VASP, 20 runs (24 atoms): 512 to 1,332 s each on 16 vCPUs (AMD EPYC, Intel Xeon).", "r²SCAN+rVV10 relaxation in VASP, 2 runs (24 atoms): 1,271 to 1,492 s each on 16 vCPUs (AMD EPYC).", "PBEsol permittivity and Born charges by perturbation theory in VASP, 3 runs (24 atoms): 1,097 to 1,226 s each on 16 vCPUs (AMD EPYC).", "r²SCAN+rVV10 forces on displaced atoms in VASP, 8 runs (24 atoms): 678 to 1,084 s each on 16 vCPUs (AMD EPYC, Intel Xeon).", "r²SCAN+rVV10 relaxation under constant forces in VASP, 4 runs (24 atoms): 1,265 to 2,340 s each on 16 vCPUs (AMD EPYC, Intel Xeon).", "r²SCAN+rVV10 levels on a fine mesh in VASP (24 atoms): 573 s on 16 vCPUs (AMD EPYC).", "PBEsol relaxation under constant forces in VASP, 4 runs (24 atoms): 278 to 1,236 s each on 16 vCPUs (AMD EPYC, Intel Xeon).", "PBEsol levels on a fine mesh in VASP, 3 runs (24 atoms): 167 to 295 s each on 16 vCPUs (AMD EPYC, Intel Xeon).", "LDA relaxation in VASP, 2 runs (24 atoms): 492 to 877 s each on 16 vCPUs (AMD EPYC).", "LDA forces on displaced atoms in VASP, 4 runs (24 atoms): 286 to 993 s each on 16 vCPUs (AMD EPYC, Intel Xeon).", "LDA permittivity and Born charges by perturbation theory in VASP (24 atoms): 931 s on 16 vCPUs (Intel Xeon).", "LDA relaxation under constant forces in VASP, 2 runs (24 atoms): 718 to 862 s each on 16 vCPUs (Intel Xeon).", "LDA levels on a fine mesh in VASP (24 atoms): 253 s on 16 vCPUs (AMD EPYC).", "HSE06 single point in VASP, 2 runs (24 atoms): 584 to 667 s each on 32 vCPUs (AMD EPYC).", "dielectric-dependent hybrid single point in VASP (24 atoms): 618 s on 32 vCPUs (AMD EPYC)."]}